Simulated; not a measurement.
{"formula": "Na3ThPa2Te6", "space_group": "P-1", "property": "band gap", "method": {"name": "HSE06, without phonons or spin–orbit coupling", "program": "dft", "known_error": "In our tests HSE06 left no gap in two magnets that are measured to have one of about 1 eV or more."}, "notes": ["The calculation keeps the crystal's symmetry, so it could miss a gap that needs orbitals or charges to order, or atoms to pair.", "The remaining notes are on the crystal's structure and ground state.", "Few compounds of Pa have been made, so a missing competing phase is likelier than usual.", "A partly filled 5f shell has several states in r²SCAN, and a calculation can end in one that is up to 0.1 eV per atom above the lowest, with another gap and another ranking of the magnetic orders. In our tests, r²SCAN's volumes for metals with moments on uranium, plutonium or americium ran from 6% too small to 15% too large. An order of the 5f electrons can distort a crystal far more here than it really does: in our tests it strained a cubic one by 3.5%.", "The ground state's moments on protactinium are the spins alone, without the orbital moments that spin–orbit coupling brings. The real moments on protactinium, and their order, may be quite different, and in many such metals they vanish.", "DFT can miss strong correlation in the 5f bands of protactinium, so the real states at the Fermi level may be quite different.", "r²SCAN+rVV10 can give a metal moments that are too large, or that the real one lacks, and can choose the wrong order."], "caution": "The crystal's structure or ground state is in some doubt; see the notes after the results.", "structure": {"cell": {"a": 7.484, "b": 8.165, "c": 13.039, "alpha": 74.92, "beta": 89.11, "gamma": 81.45}, "sites": [["Na", "1a", 0, 0, 0], ["Na", "1f", 0.5, 0, 0.5], ["Na", "2i", 0.0019, 0.995, 0.6659], ["Na", "2i", 0.4941, 0.9979, 0.1651], ["Th", "2i", 0.2152, 0.5013, 0.2483], ["Pa", "2i", 0.22, 0.4976, 0.9148], ["Pa", "2i", 0.2434, 0.4981, 0.5913], ["Te", "2i", 0.1245, 0.2495, 0.4634], ["Te", "2i", 0.1303, 0.2357, 0.1255], ["Te", "2i", 0.138, 0.2308, 0.7941], ["Te", "2i", 0.3743, 0.7336, 0.3788], ["Te", "2i", 0.384, 0.7254, 0.0433], ["Te", "2i", 0.3864, 0.7327, 0.7147]], "relaxed_in": "r²SCAN+rVV10", "starting_structure": "a calculated one from the Alexandria database"}, "values": {"band_gap_eV": 0.0}, "ground_state": {"method": "r²SCAN+rVV10", "program": "dft", "energy_above_hull_meV_per_atom": 35, "band_gap_eV": 0.0, "band_gap_with_spin_orbit_eV": 0.0, "magnetic_order": "ferromagnetic", "kind_of_order_is_decided_in_this_method": false}, "notes_on_the_results": {"notes": ["The valence and conduction bands overlap, by at least 0.14 eV.", "It isn't counted as a half-metal in HSE06: the majority spin has a gap of 0.21 eV, but the Fermi level lies at or beyond its lower edge.", "The remaining notes are on the crystal's structure and ground state.", "The crystal's relaxation began in space group C2/m with 12 atoms in the primitive cell, and didn't keep that symmetry.", "The magnetic order is undecided, since an order that lay near or below parallel spins in rougher runs has no final run on this structure.", "Spin–orbit coupling takes the ground state's density of states at the Fermi level from 0.26 to 0.38 per eV per atom."]}, "run_times": {"this_property": ["HSE06 single point with band energies (24 atoms, 12 k-points, bands at 9 k-points, spin-polarised): 1.9 h on 32 vCPUs (Intel Xeon).", "PBEsol+U single point, with its SCF unconverged (24 atoms, 4 k-points, spin-polarised): 11 min on 16 vCPUs (Intel Xeon).", "PBEsol+U single point, 3 runs (24 atoms, 4 k-points, spin-polarised): 98 s to 20 min each on 4 vCPUs (Intel Xeon), summing to 30 min.", "PBEsol+U search for the lowest filling of the orbitals (24 atoms, 4 k-points, spin-polarised, light settings): 18 min on 4 vCPUs (Intel Xeon).", "HSE06 single point with band energies, with its SCF unconverged, 2 runs (24 atoms, 12 k-points, bands at 9 k-points, spin-polarised): 9.6 to 14 min each on 32 vCPUs (Intel Xeon).", "Together these used 79 vCPU-hours."]}}